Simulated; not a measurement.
{"subject": "Diffusion of one Cr adatom on Cu(110)", "series": ["Adatoms on Cu(110), in which the adatom changes", "Cr adatoms on metals' fcc (110) faces, in which the substrate's metal changes"], "substrate": "The cell has Cu₈₄ and one adatom, in 10.07 × 10.68 Å at 90°, and is 23.1 Å high. It was cut from the fcc crystal (a = 3.561 Å in r²SCAN+rVV10), with close-packed rows along x, and its lowest 36 atoms are held. The clean slab was relaxed in each semilocal method, also from one random shake, which found nothing lower by over 0.02 eV. No other reconstruction was tried, whatever the real face does.", "method": {"r²SCAN+rVV10": "Plane-wave PAW in the DFT code, with a cutoff of 510 eV (the middle of a smooth one), 3 × 3 k-points centred on Γ, Gaussian smearing of 0.15 eV extrapolated to zero, and a dipole correction. Spin is collinear, with a free moment. Each site and saddle is converged to 0.03 eV/Å on DFT's own forces, and each saddle's DFT curvature along its path is negative or nearly zero, unless a doubt says otherwise. Forces had an SCF tolerance of 1e-6 eV an atom, which is looser than the default. Each energy had the default, and the program's search for lower electronic states.", "PBEsol": "Converged in the same way at its own lattice constant (+0.1%), with a cutoff of 420 eV. Its points began at r²SCAN+rVV10's, and it had no search of its own for other sites or paths.", "RPBE": "Converged in the same way at its own lattice constant (+3.2%), with a cutoff of 420 eV. Its points began at r²SCAN+rVV10's, and it had no search of its own for other sites or paths.", "search": "The learned potential PET-OMat-S v1.0.0, corrected to this case's 21 r²SCAN+rVV10 points, proposed the structures. From 7 unlike places it found 1 site and traced 2 paths between sites, and 2 exchanges with one surface atom, of which DFT followed the lowest if it came within about 0.6 eV of the hops. Every energy here is DFT's, but which sites a saddle joins, and the stability of each point in other directions, rest on that corrected potential.", "left_out": "The energies have no zero-point or thermal part, and no spin–orbit coupling. The cell is neutral, and the surface has no defects but those named."}, "known_errors": ["Against 87 measured barriers on flat faces, mostly of metals, r²SCAN+rVV10's median error is 26% (0.08 eV), more often too high than too low, which misses our mark of 20%. Between cases that share an adatom or a substrate and differ by over 0.1 eV, it has the right order in 169 of 186 pairs, with a mean error of 47% of the mean difference. The measurements have errors too, and those of different laboratories sometimes differ severalfold. On the 67 that all three have, the median errors are 25% in r²SCAN+rVV10, 26% in PBEsol and 19% in RPBE.", "Against 26 measured adsorption energies of metal atoms, nearly all on metals, r²SCAN+rVV10's median error is 26% (0.53 eV; always guessing the measured median gives 15%), and it binds too strongly in 21. That misses our mark of 10%.", "A harder search from other starts, begun on another potential, was made for 24 random cases of this sort. It changed none of 31 barriers by over 0.03 eV, and 2 more had a value in only one of the searches. Rearranged structures are only met by chance, and it met one over 0.1 eV below the usual search's lowest in 1 of those cases. In one its lowest site was 1.6 eV (20%) higher.", "In 15 random cases on flat metals, two more layers with a finer k-mesh and more vacuum changed barriers by a mean of 0.01 eV (2% of their mean size) and at most 0.03 eV, and adsorption energies by a mean of 0.04 eV (1% or less of their mean size) and at most 0.14 eV. In 1 case the larger cell gave no barrier. In one more the two cells' lowest sites were unlike structures, 2.8 eV apart.", "In 11 random cases on flat metals, a wider cell changed barriers by a mean of 0.01 eV (3% of their mean size) and at most 0.07 eV, and adsorption energies by a mean of 0.04 eV (1% of their mean size) and at most 0.11 eV. In one more the two cells' lowest sites were unlike structures, 1.1 eV apart."], "meanings": "An adsorption energy is from the clean slab and the free atom, and is negative where the atom binds. A barrier for hopping is the highest saddle on the lowest route that was found from the adatom's lowest site to a copy of it, less that site's energy. A structure counts as rearranged, and not as a site, if an atom of the slab has left its place, or if the adatom lies over 2 Å below where it would touch the slab from above (by covalent radii). In an exchange the adatom takes a surface atom's place, and that atom becomes the adatom. Its barrier also counts from the lowest site.", "energies_eV": {"barrier for hopping, in the easiest direction": {"r²SCAN+rVV10": 0.166, "PBEsol": 0.184, "RPBE": 0.162}, "barrier for hopping, in any other direction": {"r²SCAN+rVV10": 1.096, "PBEsol": 1.247, "RPBE": 1.005}, "barrier for exchange with a surface atom": {"r²SCAN+rVV10": 0.32, "PBEsol": 0.299, "RPBE": 0.243}, "adsorption energy": {"r²SCAN+rVV10": -2.763, "PBEsol": -3.029, "RPBE": -2.268}}, "agreement_between_methods": ["The barrier for hopping spans 0.022 eV among these 3 methods, or 13% of their mean size.", "The adsorption energy spans 0.761 eV among these 3 methods, or 28% of their mean size.", "Of the easiest hop and exchange, the easiest hop is lower in r²SCAN+rVV10, PBEsol and RPBE.", "They agree on the sign of each energy that more than one of them gives."], "rates_per_second": {"about": "At 25, 100, 250 and 400 °C, for crossing one copy of that saddle from the site that its barrier counts from, by transition-state theory with no tunnelling or recrossing. Every method takes r²SCAN+rVV10's prefactors, which treat the adatom alone, on a held slab, as a quantum harmonic oscillator. The prefactors haven't been checked against measurements, and an error of 0.1 eV in a barrier changes a rate 49-fold at 25 °C and 5.6-fold at 400 °C.", "hopping, in the easiest direction": {"prefactor": "2.0e12, 2.0e12, 2.0e12, 2.0e12 (from vibrations of 2.4, 4.4 and 5.1 THz at the site, and 5.0 and 5.2 THz across the saddle)", "note": "The barrier is under 3 kT from 400 °C in r²SCAN+rVV10 and RPBE. The motion is then no longer by separate hops, and the rate is only a scale.", "r²SCAN+rVV10": "3.2e9, 1.2e10, 5.1e10, 1.2e11", "PBEsol": "1.6e9, 6.7e9, 3.4e10, 8.5e10", "RPBE": "3.7e9, 1.3e10, 5.6e10, 1.2e11", "fastest_over_slowest": "2.4, 2, 1.6, 1.5"}, "hopping, in any other direction": {"prefactor": "4.3e12, 4.3e12, 4.3e12, 4.2e12 (from vibrations of 2.4, 4.4 and 5.1 THz at the site, and 2.6 and 4.8 THz across the saddle)", "r²SCAN+rVV10": "1.3e-6, 6.8e-3, 1.2e2, 2.6e4", "PBEsol": "3.6e-9, 6.2e-5, 4.1e0, 2.0e3", "RPBE": "4.4e-5, 1.1e-1, 8.9e2, 1.3e5", "fastest_over_slowest": "1.2e4, 1.9e3, 2.1e2, 65"}, "exchange with a surface atom": {"prefactor": "2.0e12, 2.0e12, 2.0e12, 2.0e12 (assumed to be that for hopping in the easiest direction, so these rates may be tenfold off or more)", "r²SCAN+rVV10": "7.9e6, 9.7e7, 1.7e9, 8.2e9", "PBEsol": "1.8e7, 1.9e8, 2.7e9, 1.2e10", "RPBE": "1.6e8, 1.1e9, 9.3e9, 3.1e10", "fastest_over_slowest": "20, 11, 5.5, 3.8"}}, "routes_in_r²SCAN+rVV10": {"barrier for hopping, in the easiest direction": "The route runs along the close-packed rows. On the corrected potential the route has 1 move, of 2.5 Å, and advances by (-2.5, 0.0) Å.", "barrier for hopping, in any other direction": "The route runs across the close-packed rows. On the corrected potential the route has 1 move, of 3.6 Å, and advances by (0.0, -3.6) Å.", "barrier for exchange with a surface atom": "On the corrected potential the Cu atom that is pushed out ends 4.6 Å from where the adatom was, across the close-packed rows."}, "sites_and_saddles_in_r²SCAN+rVV10": {"lowest site": {"place": "a hollow of the trough", "nearest_neighbours_A": "1 Cu at 2.54, 1 Cu at 2.59, 1 Cu at 2.60, 2 Cu at 2.62", "height_over_the_clean_slab's_outermost_atom_A": 1.37, "most_displaced_atom_of_the_slab": "Cu, by 0.06 Å", "adatom's_Bader_charge_e": 0.54, "adatom's_Hirshfeld_moment_muB": 4.41, "cell's_moment_muB": 4.7, "change_in_the_work_function_eV": -0.37, "atoms_around_the_adatom_A": "Cr 0.00 0.00 0.00; Cu 0.04 0.00 -2.54; Cu -1.22 -1.84 -1.36; Cu -1.22 1.84 -1.36; Cu 1.29 -1.83 -1.36; Cu 1.29 1.83 -1.36; Cu -2.47 0.00 -2.46; Cu 2.55 0.00 -2.47"}, "saddle of the hop in the easiest direction": {"energy_over_the_lowest_site_eV": 0.166, "place": "a long bridge, in the trough", "nearest_neighbours_A": "2 Cu at 2.43, 2 Cu at 2.72", "height_over_the_clean_slab's_outermost_atom_A": 1.34, "most_displaced_atom_of_the_slab": "Cu, by 0.22 Å", "adatom's_Bader_charge_e": 0.56, "adatom's_Hirshfeld_moment_muB": 4.4, "cell's_moment_muB": 4.62, "change_in_the_work_function_eV": -0.39, "adatom's_rough_share_of_the_motion_along_the_path": 0.93, "atoms_around_the_adatom_A": "Cr 0.00 0.00 0.00; Cu 0.00 1.99 -1.39; Cu 0.00 -1.99 -1.39; Cu -1.23 0.00 -2.42; Cu 1.23 0.00 -2.42; Cu 2.48 1.79 -1.30; Cu 2.48 -1.79 -1.30; Cu -2.48 -1.79 -1.30; Cu -2.48 1.79 -1.30"}, "saddle of the hop in another direction": {"energy_over_the_lowest_site_eV": 1.096, "place": "a short bridge, on a row", "nearest_neighbours_A": "2 Cu at 2.49", "height_over_the_clean_slab's_outermost_atom_A": 2.1, "most_displaced_atom_of_the_slab": "Cu, by 0.04 Å", "adatom's_Bader_charge_e": 0.4, "adatom's_Hirshfeld_moment_muB": 4.94, "cell's_moment_muB": 5.32, "change_in_the_work_function_eV": -0.54, "adatom's_rough_share_of_the_motion_along_the_path": 0.97, "atoms_around_the_adatom_A": "Cr 0.00 0.00 0.00; Cu -1.29 0.00 -2.13; Cu 1.29 0.00 -2.13; Cu 0.00 1.78 -3.23; Cu 0.00 -1.78 -3.23; Cu -1.26 3.55 -2.09; Cu 1.26 3.55 -2.09; Cu -3.77 0.00 -2.09; Cu -1.26 -3.56 -2.09; Cu 1.26 -3.56 -2.09; Cu 3.78 0.00 -2.09"}, "saddle of the exchange": {"energy_over_the_lowest_site_eV": 0.32, "nearest_neighbours_A": "1 Cu at 2.46, 1 Cu at 2.49, 1 Cu at 2.55, 1 Cu at 2.67, 1 Cu at 2.86", "height_over_the_clean_slab's_outermost_atom_A": 1.13, "most_displaced_atom_of_the_slab": "Cu, by 0.90 Å, with its neighbours 2 Cu at 2.33, 1 Cr at 2.46, 1 Cu at 2.53, 1 Cu at 2.55, 1 Cu at 2.69 Å", "adatom's_Bader_charge_e": 0.56, "adatom's_Hirshfeld_moment_muB": 4.3, "cell's_moment_muB": 4.6, "change_in_the_work_function_eV": -0.24, "adatom's_rough_share_of_the_motion_along_the_path": 0.27, "atoms_around_the_adatom_A": "Cr 0.00 0.00 0.00; Cu -0.23 -2.33 -0.75; Cu -0.22 2.20 -1.15; Cu 1.05 0.29 -2.30; Cu -1.44 0.28 -2.23; Cu 2.16 -1.51 -1.09; Cu -2.60 -1.53 -1.08; Cu 2.26 2.03 -1.09; Cu -2.70 2.05 -1.10; Cu -0.21 -1.53 -3.49; Cu -0.21 2.07 -3.58"}, "end of the exchange": {"nearest_neighbours_A": "1 Cu at 2.59, 3 Cu at 2.60, 1 Cu at 2.61, 1 Cu at 2.63, 1 Cu at 2.67, 1 Cu at 2.70", "height_over_the_clean_slab's_outermost_atom_A": 0.29, "most_displaced_atom_of_the_slab": "Cu, by 2.68 Å, with its neighbours 1 Cu at 2.35, 1 Cu at 2.36, 1 Cu at 2.41, 1 Cu at 2.53, 1 Cr at 2.60 Å", "place": "in the place of the atom that it pushed out", "adatom's_Bader_charge_e": 0.67, "adatom's_Hirshfeld_moment_muB": 4.05, "cell's_moment_muB": 4.39, "change_in_the_work_function_eV": -0.11, "atoms_around_the_adatom_A": "Cr 0.00 0.00 0.00; Cu 2.58 -0.03 -0.31; Cu 1.26 1.75 -1.45; Cu -1.61 -1.86 0.83; Cu -2.59 0.04 -0.27; Cu -1.28 1.76 -1.45; Cu 1.26 -1.80 -1.43; Cu -1.28 -1.80 -1.49; Cu -0.01 -0.02 -2.70; Cu -0.01 3.50 -0.29; Cu -0.06 -3.54 -0.24; Cu 2.51 -0.03 -2.73; Cu -2.53 -0.02 -2.73"}}, "clean_surface": {"work_function_eV": {"r²SCAN+rVV10": 4.44, "PBEsol": 4.48, "RPBE": 4.18}, "top_layer's_d_band_centre_from_the_Fermi_level_eV": {"r²SCAN+rVV10": {"Cu": -2.43}}}, "free_atom": {"moment_muB": {"r²SCAN+rVV10": 6.0, "PBEsol": 6.0, "RPBE": 6.0}}, "run_times": ["r²SCAN+rVV10 relaxation of a bulk metal in the DFT code (1 atoms): 8 s on 8 vCPUs (AMD EPYC).", "r²SCAN+rVV10 relaxation of a clean slab (84 atoms): 425 s on 16 vCPUs (AMD EPYC).", "search for sites and paths on the learned potential PET-OMat-S v1.0.0 (85 atoms): 94 s on 8 vCPUs (Intel Xeon).", "r²SCAN+rVV10 single points that steer the search in the DFT code, 6 runs (85 atoms): 13 to 30 s each on one H100.", "search for sites and paths on the learned potential PET-OMat-S v1.0.0, corrected to the DFT points so far, 4 runs (85 atoms): 99 to 166 s each on 8 vCPUs (AMD EPYC, Intel Xeon).", "r²SCAN+rVV10 points that settle a minimum, and its search for lower states, in the DFT code, 2 runs (85 atoms): 37 to 38 s each on one H100.", "r²SCAN+rVV10 points that settle a saddle, and its search for lower states, in the DFT code, 4 runs (85 atoms): 42 to 61 s each on one H100.", "r²SCAN+rVV10 single point of a clean slab, with the search for lower states, in the DFT code (84 atoms): 486 s on 16 vCPUs (AMD EPYC).", "r²SCAN+rVV10 states of a free atom in the DFT code (1 atoms): 31 s on 8 vCPUs (AMD EPYC).", "r²SCAN+rVV10 single points for the adatom's vibrations in the DFT code, 3 runs (85 atoms): 40 to 52 s each on one H100.", "PBEsol relaxation of a bulk metal in the DFT code (1 atoms): 7 s on 8 vCPUs (AMD EPYC).", "PBEsol relaxation of a clean slab, 2 runs (84 atoms): 30 to 245 s each on 16 vCPUs (AMD EPYC).", "PBEsol single point of a clean slab, with the search for lower states, in the DFT code (84 atoms): 241 s on 16 vCPUs (AMD EPYC).", "PBEsol states of a free atom in the DFT code (1 atoms): 10 s on 8 vCPUs (AMD EPYC).", "PBEsol points that settle a minimum, and its search for lower states, in the DFT code (85 atoms): 30 s on one H100.", "PBEsol points that settle a saddle, and its search for lower states, in the DFT code, 4 runs (85 atoms): 33 to 50 s each on one H100.", "RPBE relaxation of a bulk metal in the DFT code (1 atoms): 6 s on 8 vCPUs (AMD EPYC).", "RPBE relaxation of a clean slab, 2 runs (84 atoms): 29 to 254 s each on 16 vCPUs (AMD EPYC).", "RPBE single point of a clean slab, with the search for lower states, in the DFT code (84 atoms): 245 s on 16 vCPUs (AMD EPYC).", "RPBE states of a free atom in the DFT code (1 atoms): 10 s on 8 vCPUs (AMD EPYC).", "RPBE points that settle a minimum, and its search for lower states, in the DFT code (85 atoms): 40 s on one H100.", "RPBE points that settle a saddle, and its search for lower states, in the DFT code, 4 runs (85 atoms): 35 to 73 s each on one H100."]}